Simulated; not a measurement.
{"material": "TiP", "space_group": "P6_3/mmc (194)", "method": "Plane-wave PAW DFT in our DFT code, on a perfect, fully ordered crystal, which may really be disordered, or stable only at another pressure or temperature. The main method, r²SCAN, relaxed it at 0 K within its space group, and searched its primitive cell for a lower electronic or magnetic state. Its Fermi surface is in r²SCAN, PBEsol, LAK (the meta-GGA of Lebeda, Aschebrock and Kümmel) and HSE06, all from that structure and any moments, with no further search. Spin–orbit coupling is left out unless it's named. The interpolated bands were cut into sheets at a row of energies, for a thermal mean at 295 K, and Chambers's formula was summed over the electrons' semiclassical orbits on them, without magnetic breakdown. Except in any section on phonons, the scattering isn't calculated. Every state is assumed to have either the same mean free path λ or the same relaxation time, whose size then cancels from the weak-field Hall coefficient.", "definitions": "The Hall tensor R is that of E = (R B) × J, and is negative for electrons. Its mean is a third of its trace. The Hall density is 1/|eR|, from that mean, and counts the carriers only for a single round pocket. ρλ is the resistivity times an equal path, and its mean is that of the mean conductivity. The Hall mobility is the size of the mean R over the mean resistivity, so in an anisotropic metal it mixes directions. It's left out where the anisotropy is extreme, or puts it above the mobility for every choice of axes. The ballistic conductance is per area of the named plane. x lies along a, y in the plane of a and b, and z at right angles to both.", "tests": "Our tests, as shares of a Hall tensor's largest component (or of 0.5e-10 m³/C, if that is more), for assumed scattering: in the main method, finer meshes and sheets moved about 4,000 metals' tensors at 0 K by a median 0.3%, about one in 100 by over 10%, and the worst by 56%. Our own sum over the triangles stands in for the orbits where the usual sheets failed, where ρλ differs over tenfold between directions, or where the tensors at 0 and 295 K lie very far apart. In PBEsol, VASP with BoltzTraP2 repeated 131 cells of up to 8 atoms within a median 2.5% for equal paths and 5% for equal times, though a tenth were over about 20% off, and the worst 73%. The finer settings moved the mean transverse magnetoresistance at 100 T nm by a median 0.3% of itself and up to 20%, where it's over 0.001%. HSE06's k-mesh is twice as coarse as the others', and neither it nor the phonons' meshes were tested.", "lab_check": "Our Hall coefficients missed their lab check, which was fixed beforehand for equal paths. In 15 nonmagnetic compounds at room temperature, two of them silicides and none an aluminide, the main method's differed from the measured ones by a median 59%, with one sign wrong, and 5 of 14 elements' signs were wrong too. For equal times the compounds' differed by 57%, with no sign wrong. With the phonons' own scattering they differed by 39%, with no sign wrong, in the 14 that gave a value. Most of the measurements are of films or were read off figures, and three doubtful ones were left out. Other studies of three of our worst misses, which we looked for only afterwards, differ from those used by up to tenfold and lie nearer to ours, so these figures may overstate our errors up to twofold.", "series": ["The P–Ti system: Hall coefficients", "Crystals in P6_3/mmc with 2+2 P and 4 X in the primitive cell: Hall coefficients"], "doubts": ["Some of these results are doubtful; see the notes after them."], "with_the_phonons'_scattering": {"method": "The linearised Boltzmann equation was solved at 295 K, at each functional's own 0 K lattice and without spin–orbit coupling, with harmonic phonons and their couplings from density-functional perturbation theory. It leaves out thermal expansion, anharmonicity, defects and all other scattering. The mean free path is ρλ over the resistivity, averaged over three axes.", "by_method": {"r²SCAN": {"Hall_coefficient_1e-10_m3_C": {"field along a": 0.809, "field along c": -2.28, "mean": -0.22}, "resistivity_uohm_cm": {"along a": 24.4, "along c": 35.4, "mean": 27.2}, "mean_free_path_nm": 8.22, "cell_lengths_A": [3.497, 3.497, 11.68]}}, "the_resistivity's_lab_check": "This method missed its lab check. At room temperature the main method differed from the measured phonon-limited resistivities of 10 compounds by a factor of 1.6 on average (7 too low). Studies of one compound can differ by 70%. It differed from 16 less certain values, most of which include defects' resistance, by a factor of 1.9 on average (15 too low)."}, "Hall_coefficient_at_295_K_for_assumed_scattering_1e-10_m3_C": {"r²SCAN": {"equal_mean_free_paths": {"field along a": 0.175, "field along c": -2.17, "mean": -0.606}, "equal_relaxation_times": {"field along a": 2.39, "field along c": -1.19, "mean": 1.2}}, "PBEsol": {"equal_mean_free_paths": {"field along a": 0.301, "field along c": -4.31, "mean": -1.24}, "equal_relaxation_times": {"field along a": 1.92, "field along c": -2.71, "mean": 0.375}}, "LAK": {"equal_mean_free_paths": {"field along a": -0.195, "field along c": -2.63, "mean": -1.0}, "equal_relaxation_times": {"field along a": 1.76, "field along c": -1.51, "mean": 0.667}}, "HSE06": {"equal_mean_free_paths": {"field along a": -0.123, "field along c": -3.77, "mean": -1.34}, "equal_relaxation_times": {"field along a": 3.07, "field along c": -2.32, "mean": 1.28}}}, "its_mean_for_equal_paths": {"sign": "All 4 methods with a value have it negative, though they share that assumption.", "range_across_methods_1e-10_m3_C": 0.734, "as_percent_of_their_mean_size": 70.0, "equal_times_give_the_opposite_sign_in": ["r²SCAN", "PBEsol", "LAK", "HSE06"]}, "by_band_in_r²SCAN_for_equal_paths": {"about": "The bands near the Fermi level, upwards in energy, but for those with next to no part. Two that a screw axis sticks together on a face of the zone count as one.", "bands": [{"percent_of_the_conductivity": 45.5, "part_of_the_mean_Hall_coefficient_1e-10_m3_C": 6.32}, {"percent_of_the_conductivity": 54.5, "part_of_the_mean_Hall_coefficient_1e-10_m3_C": -6.92}]}, "magnetoresistance": {"about": "The rise of the resistivity in a field, in % and to no finer than 0.001, for equal paths. It depends only on the field times the path. A mean is over fields and currents along x, y and z. These values have no lab check.", "transverse_mean": {"r²SCAN": {"100 T nm": 2.2, "1000 T nm": 53.0}, "PBEsol": {"100 T nm": 2.4, "1000 T nm": 57.0}, "LAK": {"100 T nm": 2.3, "1000 T nm": 54.0}, "HSE06": {"100 T nm": 2.4, "1000 T nm": 58.0}}, "longitudinal_mean": {"r²SCAN": {"100 T nm": 1.2, "1000 T nm": 19.0}, "PBEsol": {"100 T nm": 1.4, "1000 T nm": 21.0}, "LAK": {"100 T nm": 1.2, "1000 T nm": 19.0}, "HSE06": {"100 T nm": 1.3, "1000 T nm": 21.0}}, "in_r²SCAN_at_100_T_nm": {"field along x": {"current along x": 1.2, "current along y": 2.2, "current along z": 2.1}, "field along y": {"current along x": 2.3, "current along y": 1.1, "current along z": 2.1}, "field along z": {"current along x": 2.2, "current along y": 2.2, "current along z": 1.3}}}, "Fermi_surface": {"r²SCAN": {"rho_lambda_1e-16_ohm_m2": {"along a": 19.7, "along c": 30.2, "mean": 22.3}, "mean_speed_1e5_m_s": 3.74, "ballistic_conductance_1e15_S_m2": {"(0001)": 0.272, "(10-10)": 0.355, "(11-20)": 0.366, "(10-11)": 0.353}}, "PBEsol": {"rho_lambda_1e-16_ohm_m2": {"along a": 20.3, "along c": 30.1, "mean": 22.8}, "mean_speed_1e5_m_s": 3.66, "ballistic_conductance_1e15_S_m2": {"(0001)": 0.27, "(10-10)": 0.346, "(11-20)": 0.355, "(10-11)": 0.344}}, "LAK": {"rho_lambda_1e-16_ohm_m2": {"along a": 19.6, "along c": 30.9, "mean": 22.3}, "mean_speed_1e5_m_s": 3.88, "ballistic_conductance_1e15_S_m2": {"(0001)": 0.268, "(10-10)": 0.355, "(11-20)": 0.367, "(10-11)": 0.353}}, "HSE06": {"rho_lambda_1e-16_ohm_m2": {"along a": 21.3, "along c": 31.0, "mean": 23.8}, "mean_speed_1e5_m_s": 4.63, "ballistic_conductance_1e15_S_m2": {"(0001)": 0.26, "(10-10)": 0.329, "(11-20)": 0.34, "(10-11)": 0.327}}}, "at_0_K": {"Hall_coefficient_1e-10_m3_C": {"r²SCAN": {"equal_mean_free_paths": {"field along a": 0.458, "field along c": -2.55, "mean": -0.545}, "equal_relaxation_times": {"field along a": 2.62, "field along c": -1.41, "mean": 1.28}}}, "largest_change_of_a_component_with_finer_meshes_and_sheets_in_r²SCAN": {"equal_mean_free_paths": {"1e-10_m3_C": 0.004, "percent_of_the_largest_component": 0.1}, "equal_relaxation_times": {"1e-10_m3_C": 0.015, "percent_of_the_largest_component": 0.6}}}, "copper_calculated_likewise": {"Hall_coefficient_at_295_K_1e-10_m3_C": {"with_the_phonons'_scattering": {"r²SCAN": -0.399, "PBEsol": -0.389, "RPBE": -0.477}, "equal_mean_free_paths": {"r²SCAN": -0.357, "PBEsol": -0.358, "LAK": -0.35, "HSE06": -0.375}, "equal_relaxation_times": {"r²SCAN": -0.452, "PBEsol": -0.453, "LAK": -0.444, "HSE06": -0.472}}, "transverse_magnetoresistance_at_100_T_nm_percent": {"r²SCAN": 0.027, "PBEsol": 0.027, "LAK": 0.027, "HSE06": 0.028}}, "structure_in_r²SCAN": {"conventional_cell": {"lengths_A": [3.4975, 3.4975, 11.6805], "angles_deg": [90.0, 90.0, 120.0]}, "primitive_vectors_A": [[3.4975, 0.0, 0.0], [-1.7487, 3.0289, 0.0], [0.0, 0.0, 11.6805]], "fractional_sites": [["Ti", 0.3333, 0.6667, 0.6165], ["Ti", 0.6667, 0.3333, 0.1165], ["Ti", 0.6667, 0.3333, 0.3835], ["Ti", 0.3333, 0.6667, 0.8835], ["P", 0.0, 0.0, 0.0], ["P", 0.0, 0.0, 0.5], ["P", 0.3333, 0.6667, 0.25], ["P", 0.6667, 0.3333, 0.75]]}, "notes_on_the_results": {"doubts": ["The mean Hall coefficient's sign depends on the scattering: r²SCAN's for equal paths is the opposite of that for equal times, and so may be wrong.", "In r²SCAN its bands' parts of the mean Hall coefficient for equal paths nearly cancel, so unequal scattering could change even its sign."]}, "run_times": ["r²SCAN relaxation of the crystal, with a search for lower electronic states, in our DFT code (8 atoms): 72 s on 32 vCPUs (Intel Xeon).", "r²SCAN Fermi sheets at 295 K, with their orbits in a magnetic field, in our DFT code (8 atoms): 184 s on 16 vCPUs (AMD EPYC).", "r²SCAN Fermi sheets at 0 K, with their orbits in a magnetic field, in our DFT code, 2 runs (8 atoms): 18 to 45 s each on 16 vCPUs (Intel Xeon).", "PBEsol Fermi sheets at 295 K, with their orbits in a magnetic field, in our DFT code (8 atoms): 106 s on 16 vCPUs (AMD EPYC).", "LAK Fermi sheets at 295 K, with their orbits in a magnetic field, in our DFT code (8 atoms): 129 s on 16 vCPUs (AMD EPYC).", "HSE06 Fermi sheets at 295 K, with their orbits in a magnetic field, in our DFT code (8 atoms): 103 s on 16 vCPUs (AMD EPYC).", "r²SCAN phonons and their Hall coefficient, in our DFT code (8 atoms): 1,540 s on 32 vCPUs (AMD EPYC)."]}